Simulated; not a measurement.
{"formula": "Zr2GeAs", "space_group": "R-3m", "property": "relaxed structure and formation energy", "method": {"name": "r²SCAN", "program": "dft", "known_error": "On compounds other than oxides and halides in our tests, it missed measured formation enthalpies by 0.06 eV per atom and volumes by 1.6% on average. Its competing phases and elements may have used any of our builds. Put on one zero, their energies agreed within 0.13 meV per atom in nine of ten, but about one magnetic run in fifty ended in another state."}, "notes": ["A learned potential took the relaxation's first steps, and DFT finished it. No distortion of lower symmetry was looked for, except any that an order of spins or orbitals brings, so the crystal may be unstable against one.", "The hull is built from a list of measured and predicted phases of these elements, in the same method. Most of those were relaxed by a learned potential and then loosely by DFT, which in a few left the potential's cell as it was.", "In our tests the cohesive energies of 22 transition metals missed by 0.4 eV per atom on average, and a compound carries its elements' errors in proportion.", "The states at the Fermi level are averaged over about 0.1 eV.", "The formation energy is relative to ω-Zr (lower in r²SCAN than its usual form), diamond Ge and black As (not its usual form).", "Our list of phases has no other structure of this formula, so none was compared."], "values": {"formation_energy_eV_per_atom": -1.081, "energy_above_hull_meV_per_atom": 22, "cohesive_energy_eV_per_atom": 5.61, "band_gap_eV": 0.0, "states_at_fermi_level_per_eV_per_atom": 0.42, "unenhanced_sommerfeld_coefficient_mJ_per_K2_per_mol_of_atoms": 1.0, "density_g_per_cm3": 6.71, "volume_Å3_per_atom": 20.42, "magnetic_order": "none", "dimensions_of_bonding": 3, "is_polar": false, "nearest_neighbours_Å": {"Zr–Ge": 2.72, "Zr–As": 2.75}, "neighbours": {"Zr": "3 Ge at 2.72 Å and 3 As at 2.75 Å", "Ge": "6 Zr at 2.72 Å [octahedron]", "As": "6 Zr at 2.75 Å [AsZr₆ octahedron]"}, "shortest_distances_of_other_pairs_Å": {"Zr–Zr": 3.83, "Ge–Ge": 3.86}, "lowest_mixture_of_other_formulas": [{"formula": "ZrAs", "space_group": "P6_3/mmc", "share_of_atoms": 0.5, "formation_energy_eV_per_atom": -1.332, "structure_is_from": "the Materials Project"}, {"formula": "ZrGe", "space_group": "Pnma", "share_of_atoms": 0.5, "formation_energy_eV_per_atom": -0.875, "structure_is_from": "the Materials Project"}], "energy_above_that_mixture_meV_per_atom": 22}, "structure": {"cell": {"a": 3.864, "c": 18.96}, "sites": [["Zr", "6c", 0, 0, 0.2511], ["Ge", "3a", 0, 0, 0], ["As", "3b", 0, 0, 0.5]], "relaxed_in": "r²SCAN", "before_relaxation": {"source": "a calculated one from the Alexandria database", "space_group": "R-3m", "cell": {"a": 3.872, "c": 19.048}, "sites": [["Zr", "6c", 0, 0, 0.2508], ["Ge", "3a", 0, 0, 0], ["As", "3b", 0, 0, 0.5]]}}, "notes_on_the_results": {"notes": ["Through its 3 As, Zr shares edges with 3 Zr, and corners with 9 Zr (Zr–As–Zr 89 to 180°). That count leaves out Ge.", "No lower state came from starting with parallel spins."]}, "run_times": {"relaxation_and_ground_state": ["The learned potential PET-MAD, first guess at the structure, which DFT may not use (4 atoms): 13 s on 4 vCPUs (AMD EPYC).", "r²SCAN single point, 4 runs (4 atoms): from 5 s (500 k-points, light settings) to 10 s (500 k-points, spin-polarised, light settings) on 4 vCPUs (AMD EPYC), summing to 29 s.", "r²SCAN relaxation (4 atoms, 500 k-points, 4 steps): 11 s on 4 vCPUs (AMD EPYC).", "r²SCAN relaxation (4 atoms, 2,916 k-points, 4 steps): 13 s on 16 vCPUs (AMD EPYC).", "r²SCAN single point with band energies (4 atoms, 500 k-points, bands at 300 k-points): 11 s on 4 vCPUs (AMD EPYC).", "Together these used 7.7 vCPU-minutes."]}}